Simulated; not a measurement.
{"formula": "TlUH2Br8", "space_group": "P-1", "property": "lattice thermal conductivity", "of": {"temperature_K": 300}, "method": {"name": "harmonic phonons by finite displacements in r²SCAN+rVV10", "program": "Our DFT code for the forces and phonopy 4.13 for the interpolation, with our own scripts for the force constants and sums", "known_error": "In our tests of r²SCAN, 11 of 136 crystals with a measured structure had an imaginary mode, and in 7 crystals whose lowest mode was at 20i to 73i cm⁻¹, VASP's lay within 9 cm⁻¹ of it."}, "notes": ["Wavevectors q are in the reciprocal axes of the conventional cell.", "The vibrations are calculated without spin–orbit coupling, which can shift them with such heavy atoms.", "The remaining notes are on the crystal's structure and ground state.", "A partly filled 5f shell has several states in r²SCAN, and a calculation can end in one that is up to 0.1 eV per atom above the lowest, with another gap and another ranking of the magnetic orders.", "The ground state's moments on uranium are the spins alone, without the orbital moments that spin–orbit coupling brings. The real moments on uranium, and their order, may be quite different, or they may vanish.", "r²SCAN puts the filled 5f levels of uranium too high and the empty ones too low, so the real gap may be much wider than r²SCAN's, as it was by 1.5 to 2 eV in our tests of three dioxides.", "With spin–orbit coupling a gap in r²SCAN+rVV10 is usually too narrow, so it needn't be nearer the real one than the gap without.", "r²SCAN+rVV10 can choose the wrong magnetic order, or give one to a crystal that really has none."], "caution": "Some of these results are doubtful; see the notes after them.", "values": {"conductivity_W_per_m_K": null}, "structure": {"cell": {"a": 6.834, "b": 7.781, "c": 7.657, "alpha": 72.38, "beta": 87.46, "gamma": 85.59}, "sites": [["Tl", "1a", 0, 0, 0], ["U", "1g", 0, 0.5, 0.5], ["H", "2i", 0.3182, 0.3063, 0.1357], ["Br", "2i", 0.1815, 0.167, 0.5864], ["Br", "2i", 0.1789, 0.5835, 0.1608], ["Br", "2i", 0.2949, 0.6221, 0.6312], ["Br", "2i", 0.4038, 0.1318, 0.1313]], "relaxed_in": "r²SCAN+rVV10", "starting_structure": "a calculated one from the Alexandria database"}, "ground_state": {"method": "r²SCAN+rVV10", "program": "our DFT code", "energy_above_hull_meV_per_atom": 10, "magnetic_order": "ferromagnetic", "kind_of_order_is_decided_in_this_method": false}, "notes_on_the_results": {"notes": ["No conductivity was calculated, since the Boltzmann equation needs every phonon to be real.", "There are imaginary modes at 6 of the 8 wavevectors that were calculated. The lowest calculated mode is 12i cm⁻¹ at q = (0, 1/2, 0). It has 52% of its kinetic energy on Tl and 48% on Br. Tl moves furthest. So the crystal would probably distort at 0 K, unless zero-point motion prevents it. Heat can make such a structure stable, which harmonic phonons can't show.", "The remaining notes are on the crystal's structure and ground state.", "The magnetic order is undecided, since the lowest states are too close to rank with confidence."]}, "run_times": {"this_property": ["Our DFT code, r²SCAN+rVV10 single point, 178 runs (spin-polarised): from 94 s (12 atoms, 64 k-points) to 33 min (24 atoms, 32 k-points) on 16 vCPUs, summing to 21 h.", "Our DFT code, PBEsol+U single point, 4 runs (12 atoms, spin-polarised): from 14 s (18 k-points, light settings) to 29 s (24 k-points) on 4 vCPUs (Intel Xeon), summing to 84 s.", "Our DFT code, PBEsol+U search for the lowest filling of the orbitals, 2 runs (12 atoms, 8 k-points, spin-polarised, light settings): 14 s to 1.8 min each on 4 vCPUs (Intel Xeon).", "Our DFT code, PBEsol+U relaxation, 2 runs (12 atoms, spin-polarised): 84 s (96 k-points, 2 steps) and 3.1 min (24 k-points, 19 steps) on 16 vCPUs (Intel Xeon).", "Our DFT code, PBEsol+U single point with band energies, 2 runs (12 atoms, 96 k-points, spin-polarised): 37 s (bands at 105 k-points) and 46 s (bands at 82 k-points) on 16 vCPUs (Intel Xeon).", "Our DFT code, PBEsol+U DFPT permittivity and Born charges with their ground state (12 atoms, 48 k-points, 4×4×4 k-mesh for the field's response in a reduced basis, 6×6×6 k-mesh for the sum of the electric susceptibility, spin-polarised): 93 s on 16 vCPUs (AMD EPYC).", "phonopy, phonon spectrum and thermal properties from given force constants (12 atoms): 4 s on 4 vCPUs (AMD EPYC).", "phonopy, phonon density of states from given force constants (12 atoms): 2 s on 4 vCPUs (AMD EPYC).", "Together these used 345 vCPU-hours."]}}